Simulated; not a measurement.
{"formula": "Y3NiAu", "space_group": "C2/m", "property": "Bader charges", "method": {"name": "r²SCAN, with Bader's analysis of the density", "program": "our DFT code", "known_error": "In our tests on over 100 crystals, our DFT code's and VASP's mean charges of an element differed by 0.01 e in the median, and by about 0.3 e at most, in perchlorates, where our DFT code's match a calculation with all the electrons."}, "notes": ["Sites are numbered by element in the order of the structure's list, and are given only where an element's atoms differ by 0.05 e or more.", "A Bader charge is not an oxidation state: in a salt it's usually smaller, and in an alloy it also counts how the atoms share the space.", "Our own script averages the atoms' charges, and gives any maximum of the density on a bond between two like atoms of a non-metal or metalloid to those atoms.", "Electrons between the atoms, as in an electride, count as an atom's unless the density has a maximum there.", "The values leave out spin–orbit coupling."], "caution": "The crystal's structure or ground state is in some doubt; see the notes after the results.", "structure": {"cell": {"a": 10.052, "b": 6.466, "c": 8.316, "beta": 116.01}, "sites": [["Y", "4i", 0.0243, 0, 0.2265], ["Y", "4i", 0.2892, 0, 0.6709], ["Y", "4i", 0.3225, 0, 0.1382], ["Ni", "4g", 0, 0.3111, 0], ["Au", "4h", 0, 0.2786, 0.5]], "relaxed_in": "r²SCAN", "starting_structure": "a calculated one from the Alexandria database"}, "values": {"mean_charges_e": {"Y": 1.36, "Ni": -2.06, "Au": -2.01}, "charges_of_unlike_sites_e": {"Y1": 1.12, "Y2": 1.53, "Y3": 1.42}, "mean_basin_volumes_Å3": {"Y": 19.4, "Ni": 27.9, "Au": 35.4}}, "ground_state": {"method": "r²SCAN", "program": "our DFT code", "energy_above_hull_meV_per_atom": 114, "magnetic_order": "ferromagnetic", "kind_of_order_is_decided_in_this_method": false}, "notes_on_the_results": {"notes": ["The remaining notes are on the crystal's structure and ground state.", "The magnetic order is undecided, since a rougher run with opposed spins, which are slight within the atomic spheres, ended near or below parallel spins and wasn't followed up. DFT often gives a metal weak moments that the real one lacks, so this one's may not be real."]}, "run_times": {"this_property": ["Our DFT code, r²SCAN single point with Bader charges (10 atoms, 405 k-points, spin-polarised): 60 s on 16 vCPUs (AMD EPYC)."]}}